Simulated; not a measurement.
{"formula": "MgCu2Zn3", "space_group": "Cmcm", "property": "optical response and colour of a metal", "method": {"name": "r²SCAN", "program": "dft", "known_error": "In our tests on 21 metals, its reflectance near 633 nm missed the measured one by 4 percentage points in the median, but by 19 to 28 in copper, TiN and AuAl₂, and in an earlier test by 38 in VN."}, "notes": ["The spectrum is that of independent particles, without local fields or spin–orbit coupling. The free electrons' damping isn't calculated, but taken as 0.1 eV. The transitions between bands are smeared by 0.1 eV, and their lifetimes, which would smooth peaks and dips, are left out.", "A reflectance is a flat surface's at normal incidence, and the colour is that of its mirror reflection in daylight. They and ε are means over polarisations. The film is free-standing and has that mean ε, and the sunlight is AM1.5G. The sphere is far smaller than the wavelength, and a value for a range is a mean over photon energy.", "r²SCAN puts the filled d bands of Cu too high, so any transitions from them begin too low, in a true metal by some tenths of an eV.", "The lowest plasmon is taken as the first energy at which ε₁ rises through zero with an ε₂ under 2, or under 5 if that zero is sharp. The strongest peak of energy loss can lie far higher. Over 8 eV ε₁ often grazes zero, so the plasmon can be many eV wide, and another zero could have counted. Its energy hasn't been tested against measurement."], "values": {"unscreened_plasma_energy_of_free_electrons_eV": 6.91, "least_unscreened_plasma_energy_over_polarisations_eV": 5.88, "polarisation_of_plasmon_and_onset": "along b", "lowest_plasmon_eV": 11.73, "interband_onset_eV": null, "reflectance_percent": {"450 nm": 75, "550 nm": 80, "633 nm": 78, "650 nm": 78}, "permittivity_at_633_nm": {"ε1": -21, "ε2": 22}, "interband_ε2": {"0.5 eV": 105, "0.75 eV": 65, "1 eV": 45, "1.25 eV": 30, "1.5 eV": 25, "2 eV": 21, "3 eV": 7.5, "5 eV": 3.8}, "plasmonic_quality_−ε1/ε2_at_633_nm": 0.94, "colour_CIELAB": {"L*": 91, "a*": -1, "b*": 3, "C*": 3}, "sunlight_absorbed_by_an_opaque_piece_percent": 20, "daylight_through_a_10_nm_film_percent": 20, "width_of_hyperbolic_range_eV": 0.0, "absorption_of_a_small_sphere_in_water_um2_per_um3": {"400 to 700 nm": 11, "700 to 1350 nm": 2.3}, "mean_interband_ε2_from_800_to_2500_nm": 49}, "structure": {"cell": {"a": 8.681, "b": 8.251, "c": 5.027}, "sites": [["Mg", "4c", 0, 0.1208, 0.25], ["Cu", "8e", 0.2529, 0, 0], ["Zn", "4c", 0, 0.492, 0.25], ["Zn", "8g", 0.1759, 0.756, 0.25]], "relaxed_in": "r²SCAN", "starting_structure": "a calculated one from the Alexandria database"}, "ground_state": {"method": "r²SCAN", "program": "dft", "energy_above_hull_meV_per_atom": 111, "magnetic_order": "none"}, "notes_on_the_results": {"notes": ["The free electrons' plasma energy is 6.91 eV (6.8 along a, 7.9 along b and 5.9 along c). The plasmon is given for light polarised along b, where the crystal conducts best. With the transitions between bands, the lowest plasmon lies at 11.73 eV, where that polarisation's ε₁ rises through zero and ε₂, with the free electrons' part, is 0.86.", "For light polarised along b, the ε₂ of the transitions between bands is already over 1 at 0.3 eV, the lowest energy that is looked at, so no onset is given. A clear window, in which it stays under 1 just above the plasmon, is looked for only where the plasmon lies under 5 eV.", "At 633 nm, by axis, ε is −25 + 22i along a, −21 + 10i along b and −16 + 34i along c. Depending on the polarisation, it reflects 78% along a, 84% along b and 71% along c, a contrast of 13 points.", "The absorption of a small sphere of it in water has no strong, clear peak between 0.5 and 5 eV, but rises to 134 μm² per μm³ by 5 eV. The sphere's plasmon needs ε₁ near −3.5 and a small ε₂."]}, "run_times": {"this_property": ["r²SCAN single point with independent-particle optics (12 atoms, 336 k-points, 168-point k-mesh for the optics, 141 bands, k·p interpolation between the k-points): 3.5 min on 4 vCPUs (Intel Xeon)."]}}